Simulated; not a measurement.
{"formula": "Ca3Mo2O7", "space_group": "Cc", "property": "surface energy and band edges", "of": {"face": "(0 0 1)", "terminations": ["2 O, with Ca at 0.86 Å beneath it as cut", "O, with O at 0.09 Å and 2 Ca at 0.88 Å beneath it as cut"]}, "method": {"name": "r²SCAN+U (U = 2.7 eV on Mo) on a slab", "program": "dft"}, "notes": ["Those differ slightly, which adds to the error of any difference between the runs, and can by itself fail a check.", "The cut breaks 13.1 Ca–O (2.38 to 2.62 Å) and 7.5 Mo–O (2.00 to 2.12 Å) bonds per nm², for the two new faces together.", "The slab's two sides differ, so its energy and stress are their means, and any pair of numbers is in the order of the terminations.", "With a U, the d or f electrons at a face may have several states, and no other was sought.", "The slab is bare and stoichiometric. A learned potential (PET-OMat) chose its cut.", "The remaining notes are on the crystal's structure and ground state.", "The gap in r²SCAN+U may be too narrow, but a U on Mo or W can also open a gap in a crystal that is really a metal.", "r²SCAN+U can choose the wrong magnetic order, or give one to a crystal that really has none.", "With a U, an order of the d orbitals can distort a crystal far more than it really does."], "caution": "Some of these results are doubtful; see the notes after them.", "values": {"mean_surface_energy_J_per_m2": null, "ionisation_energy_eV": null, "electron_affinity_eV": null}, "structure": {"cell": {"a": 19.339, "b": 5.528, "c": 5.706, "beta": 90.16}, "sites": [["Ca", "4a", 0, 0.2342, 0], ["Ca", "4a", 0.1889, 0.2415, 0.8916], ["Ca", "4a", 0.3114, 0.2576, 0.3885], ["Mo", "4a", 0.1005, 0.2522, 0.4461], ["Mo", "4a", 0.3992, 0.2481, 0.9427], ["O", "4a", 0.0812, 0.0447, 0.7514], ["O", "4a", 0.1186, 0.4552, 0.1451], ["O", "4a", 0.1999, 0.164, 0.4788], ["O", "4a", 0.3001, 0.3379, 0.9808], ["O", "4a", 0.38, 0.0535, 0.6549], ["O", "4a", 0.4205, 0.4451, 0.2356], ["O", "4a", 0.4997, 0.1581, 0.9169]], "relaxed_in": "r²SCAN+U (U = 2.7 eV on Mo)", "starting_structure": "a calculated one from the Materials Project", "slab": {"atoms": 72, "thickness_A": 17.1, "surface_cell": {"a": 5.53, "b": 10.06, "gamma": 106.0}}}, "ground_state": {"method": "r²SCAN+U", "program": "dft", "energy_above_hull_meV_per_atom": 10, "magnetic_order": "antiferromagnetic"}, "notes_on_the_results": {"notes": ["As cut, the slab has an electric field inside, from a polar cut or from charge that passes between its sides, and it wasn't relaxed. Another termination of this face needn't have one. Such a field tilts a slab's levels, and makes its energy depend on its thickness. So its figures are unreliable, and none is given as a value.", "The remaining notes are on the crystal's structure and ground state.", "The crystal's relaxation began in space group Cmc2_1 with 24 atoms in the primitive cell, and didn't keep that symmetry."], "on_the_method": {"known_error": "None applies, since it gives no value."}}, "run_times": {"this_property": ["The learned potential PET-OMat, first guess at the structure, which DFT may not use (24 atoms): 16 s on 4 vCPUs (AMD EPYC).", "The learned potential PET-OMat, screening and relaxations of candidate slabs, 4 runs: from 3.0 min (at most 200 atoms, 1 face) to 6.5 min (at most 96 atoms, 15 faces) on 16 vCPUs, summing to 17 min.", "r²SCAN+U single point, 17 runs (spin-polarised): from 23 s (24 atoms, 40 k-points) to 6.3 min (144 atoms, 9 k-points, cell with vacuum) on 16 vCPUs (AMD EPYC), summing to 31 min.", "r²SCAN+U single point, 3 runs (spin-polarised): from 8.4 min (48 atoms, 360 k-points) to 70 min (144 atoms, 30 k-points, cell with vacuum) on 32 vCPUs, summing to 89 min.", "r²SCAN+U relaxation in a fixed cell, 9 runs (spin-polarised): from 31 s (24 atoms, 40 k-points, 6 steps) to 8.3 min (96 atoms, 4 k-points, cell with vacuum, 11 steps) on 16 vCPUs (AMD EPYC), summing to 28 min.", "r²SCAN+U single point with band energies, 4 runs (spin-polarised): from 19 s (24 atoms, 25 k-points, bands at 1 k-point) to 14 min (144 atoms, 9 k-points, bands at 14 k-points, cell with vacuum) on 16 vCPUs (AMD EPYC), summing to 24 min.", "HSE06 single point with band energies (24 atoms, 25 k-points, bands at 4 k-points, spin-polarised): 2.1 min on 16 vCPUs (AMD EPYC).", "PBEsol+U single point, 2 runs (24 atoms, 15 k-points, spin-polarised): 17 s each on 4 vCPUs (AMD EPYC).", "PBEsol+U search for the lowest filling of the orbitals (24 atoms, 15 k-points, spin-polarised, light settings): 85 s on 4 vCPUs (AMD EPYC).", "HSE06 single point with band energies (24 atoms, 25 k-points, bands at 5 k-points, spin-polarised): 8.0 min on 16 vCPUs (AMD EPYC).", "HSE06 single point, 2 runs (48 atoms, spin-polarised, cell with vacuum): 38 min (9 k-points) and 78 min (6 k-points) on 16 vCPUs.", "r²SCAN+U single point (72 atoms, 8 k-points, spin-polarised, cell with vacuum): 8.8 min on 16 vCPUs (AMD EPYC).", "r²SCAN+U single point (144 atoms, 4 k-points, spin-polarised, cell with vacuum): 12 min on 32 vCPUs (AMD EPYC).", "HSE06 single point, unfinished (96 atoms, 4 k-points, spin-polarised, cell with vacuum): 10 h on 32 vCPUs (AMD EPYC).", "Together these used 436 vCPU-hours.", "These runs were for 4 cuts of its faces together."]}}